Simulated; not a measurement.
{"formula": "LaAg10Al2", "space_group": "Fmmm", "property": "Bader charges", "method": {"name": "r²SCAN, with Bader's analysis of the density", "program": "our DFT code", "known_error": "In our tests on over 100 crystals, our DFT code's and VASP's mean charges of an element differed by 0.01 e in the median, and by about 0.3 e at most, in perchlorates, where our DFT code's match a calculation with all the electrons."}, "notes": ["Sites are numbered by element in the order of the structure's list, and are given only where an element's atoms differ by 0.05 e or more.", "A Bader charge is not an oxidation state: in a salt it's usually smaller, and in an alloy it also counts how the atoms share the space.", "Our own script averages the atoms' charges, and gives any maximum of the density on a bond between two like atoms of a non-metal or metalloid to those atoms.", "Electrons between the atoms, as in an electride, count as an atom's unless the density has a maximum there."], "structure": {"cell": {"a": 5.406, "b": 13.357, "c": 13.434}, "sites": [["La", "4a", 0, 0, 0], ["Ag", "8e", 0.25, 0.25, 0], ["Ag", "16m", 0, 0.1071, 0.3876], ["Ag", "16m", 0, 0.1714, 0.1781], ["Al", "8d", 0.25, 0, 0.25]], "relaxed_in": "r²SCAN", "starting_structure": "a calculated one from the Alexandria database"}, "values": {"mean_charges_e": {"La": 1.6, "Ag": -0.34, "Al": 0.9}, "charges_of_unlike_sites_e": {"Ag1": -0.17, "Ag2": -0.49, "Ag3": -0.28}, "mean_basin_volumes_Å3": {"La": 22.6, "Ag": 19.6, "Al": 12.0}}, "ground_state": {"method": "r²SCAN", "program": "our DFT code", "energy_above_hull_meV_per_atom": 34, "magnetic_order": "none"}, "run_times": {"this_property": ["Our DFT code, r²SCAN single point with Bader charges (13 atoms, 360 k-points): 24 s on 16 vCPUs (AMD EPYC)."]}}